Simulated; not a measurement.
{"formula": "Ca2Zn4InGe3", "space_group": "P-4m2", "property": "orbital make-up of the electronic states", "method": {"name": "r²SCAN, with Löwdin's projections of the states", "program": "our DFT code", "known_error": "In our tests on 61 crystals, our DFT code and VASP agreed within 0.05 eV on a centre and 1 point on a share nine times in ten, but another choice of orbitals often changes a share by 10 to 60% of itself, and typically moves a centre by 0.1 eV, or by 0.3 for an early metal's d and 0.7 for a metal's p."}, "notes": ["Our DFT code projects the states on free atoms' orbitals, made orthogonal by Löwdin's method, and our own script averages over energy, so counts and shares are approximate.", "A shell's centre is the mean energy of the middle 80% of its filled states, over all its element's atoms, and its marks are the means around their 10% and 90% points. Its count includes its share of the bonds, so a formally empty shell has one too.", "In our tests against measurement (in arXiv:1505.05245 and arXiv:2007.11150), r²SCAN put the d states of Zn and Cd 1.6 to 3.2 eV too high.", "Energies are from the Fermi level, and states are counted down to −17 eV. A shell may have gaps between its marks, so its centre is a mean and needn't be a level. Weight in a distant band can pull a mark far out, and the centre too.", "Densities of states are of both spins, and are converged to about 5%, except beside narrow peaks and in dips. Those at the Fermi level are averaged over about 0.1 eV, so beside a steep edge they take in its tail.", "The rest of the states lies in shells that aren't named, such as most elements' outer s, or in no orbital, as between the atoms. Most metals' empty p shells aren't projected on, so their neighbours' counts and shares take in part of that weight.", "The empty d shell of Ca is projected on for the shares, and not for the counts.", "The d shell of Ca is wide enough to take in part of the neighbours' states, so its weight at the Fermi level can be too high.", "These states are calculated without spin–orbit coupling, which would split In 5p."], "structure": {"cell": {"a": 4.263, "c": 10.92}, "sites": [["Ca", "2g", 0, 0.5, 0.2378], ["Zn", "1a", 0, 0, 0], ["Zn", "1b", 0.5, 0.5, 0], ["Zn", "2g", 0, 0.5, 0.6466], ["In", "1c", 0.5, 0.5, 0.5], ["Ge", "1d", 0, 0, 0.5], ["Ge", "2g", 0, 0.5, 0.8673]], "relaxed_in": "r²SCAN", "starting_structure": "a calculated one from the Alexandria database"}, "values": {"filled_shells": {"Zn 3d": {"electrons_per_atom": 10.0, "centre_eV": -7.96, "lower_mark_eV": -8.2, "upper_mark_eV": -7.7}, "In 5s": {"electrons_per_atom": 1.4, "centre_eV": -5.82, "lower_mark_eV": -9.9, "upper_mark_eV": -1.6}, "In 5p": {"electrons_per_atom": 2.8, "centre_eV": -3.53, "lower_mark_eV": -9.3, "upper_mark_eV": -0.8}, "Ge 4s": {"electrons_per_atom": 1.7, "centre_eV": -8.9, "lower_mark_eV": -10.8, "upper_mark_eV": -3.8}, "Ge 4p": {"electrons_per_atom": 4.0, "centre_eV": -3.13, "lower_mark_eV": -6.6, "upper_mark_eV": -1.0}}, "states_at_the_fermi_level_per_eV_per_atom": 0.2, "mean_states_per_eV_per_atom_in_ranges_from_the_fermi_level": {"−1.5 to 0 eV": 0.27, "−0.3 to 0 eV": 0.19, "0 to 0.3 eV": 0.17, "0 to 1.5 eV": 0.29}, "shares_at_the_fermi_level_percent": {"Ge 4p": 40, "Ca 3d": 19, "In 5p": 14, "In 5s": 4, "Ge 4s": 4, "Zn 3d": 2, "the rest": 17}, "states_at_the_fermi_level_per_eV_per_atom_of_its_element": {"Ca 3d": 0.18, "Zn 3d": 0.01, "In 5s": 0.088, "In 5p": 0.27, "Ge 4s": 0.028, "Ge 4p": 0.26}}, "ground_state": {"method": "r²SCAN", "program": "our DFT code", "energy_above_hull_meV_per_atom": 19, "magnetic_order": "none"}, "notes_on_the_results": {"notes": ["Within 1.5 eV of the Fermi level the density of states, per eV and atom and averaged over about 0.1 eV, is highest (0.54) at +1.10 eV. Within 1.5 eV of the Fermi level it is lowest (0.12) at +0.65 eV."]}, "run_times": {"this_property": ["Our DFT code, r²SCAN single point with density of states, 2 runs (10 atoms, 256 k-points, 1,536-point k-mesh for the density of states): 30 to 55 s each on 16 vCPUs (AMD EPYC).", "Of these, the runs added for the analysis of the shells (methods run: r²SCAN) used 15 vCPU-minutes.", "Of these, the runs added for the analysis of the Fermi level (methods run: r²SCAN) used 8.0 vCPU-minutes.", "A calculation may also rest on runs that weren't added for it."]}}